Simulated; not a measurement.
{"material": "amorphous SiO₂/largely crystalline HfO₂ with an oxide layer of 75% Ba and 25% B", "family": "dipole layers between amorphous silica and largely crystalline hafnia", "design": {"dopant": "B", "codopant": "Ba", "share": 75}, "added_cations_1e14_per_cm2": {"B": 1.81, "Ba": 5.44}, "method": "Learned potentials made this structure. NEP89 quenched the two films, and PET-MAD relaxed them, and then, with every mass set to 25 u, melted the middle of the stack at 5000 K, held it at 3200 K for 4.5 ps, cooled it to 1400 K in 9 ps and then to 100 K, and relaxed it. r²SCAN at 500 eV (PAW, Γ point, dipole correction) then relaxed it for up to 12 steps, towards 0.12 eV/Å. Atoms tagged 0 stayed where the potentials put them, and those tagged 2 moved as one body. The undoped stacks' and crystalline oxides' values were calculated beforehand in the DFT code, with the same PAW files. A threshold shift is the vacuum step of a blank, which is the same stack with a layer of HfO₂, less this stack's.", "check_against_measurements": "This method missed its check: for six elements, differences between mean shifts were 0.32 V off, where 0.25 was allowed and predicting no change gives 0.44. That supports a large change's direction, and not its size. The other quantities are unchecked. No measured shift was compared for B. No measured shift was compared for Ba.", "limits": "There is no silicon channel, gate metal or fixed charge, and the layer was put at the interface by hand. The potentials have no explicit long-range electrostatics. PET-MAD's energies favour large dipoles more than r²SCAN's do, so it probably exaggerates differences between layers. The slab's free faces can set its gap. The melt's height is fixed by an assumed volume for each oxide, which the added thickness mostly repeats.", "note": "This is one small glass. Its step scatters from glass to glass by 0.6 to 1.2 V, depending on the layer, so only the mean of many is a prediction. A state's shares are as the DFT code divides it among the atoms, and another division would give other shares.", "zero_of_the_shifts": "The blank only adds HfO₂ to HfO₂, which should shift nothing, yet its vacuum step lies 0.26 ± 0.05 V from that of the stack with no layer, for an unknown cause. So the zero of these shifts is unsure by about that much, and those from the blank were mostly more negative than the measured ones.", "threshold_shift_of_all_cells_V": {"mean": -1.201, "standard_error": 0.093, "cells": 127, "mean_from_the_stack_with_no_layer": -0.94}, "r2SCAN": {"vacuum_step_hafnia_less_silica_eV": -1.307, "slab_gap_eV": 4.092, "highest_filled_state_shares": {"Si": 0.03, "O": 0.94, "Hf": 0.0, "Ba": 0.03, "B": 0.0}, "lowest_empty_state_shares": {"Si": 0.0, "O": 0.4, "Hf": 0.6, "Ba": 0.0, "B": 0.0}, "threshold_shift_V": -0.298, "largest_force_left_eV_per_angstrom": 0.114, "dopants": {"B": {"effective_coordination_number": 2.95, "oxygen_bond_angstrom": 1.37, "share_of_its_oxygens_on_Si": 0.83, "share_of_its_oxygens_on_Hf": 0.17}, "Ba": {"effective_coordination_number": 5.84, "oxygen_bond_angstrom": 2.716, "share_of_its_oxygens_on_Si": 0.48, "share_of_its_oxygens_on_Hf": 0.61}}, "Si_O_Si_bridges": 41, "oxygens_on_one_Si": 14, "O_O_bonds": 0}, "structure_from_the_learned_potentials": {"cell_angstrom": [10.5, 10.5, 30.0], "elements": "Si Si O O Si O O Si O Si Si Si O O O O Si Si O O O O Si O O O O O Si O Si O O O O O Si O Si O Si O O O O O O O O O Si O Si Si Si Si O Si O O O O O Si Si O O O O O O Si O Hf O Hf O O O O O O O O O Hf O Hf Hf O O O O O O Hf Hf O Hf Hf O O O O O O Hf Hf O Hf Hf Hf O O Hf O Hf O O Hf O Hf O O Hf Hf O Hf O O O O O O Hf O O O O Hf O Hf O O Ba O O O Ba O B O O Ba B Ba O O Ba O Ba", "tags": "01100001000110100010110101011010010101101011100000010111000111101101010122212111112121121221121211112112222111212221222222221211222111221122111111111111111111111", "positions_angstrom": [[4.136, 7.156, 6.569], [7.71, 0.024, 12.734], [5.897, 3.451, 13.288], [8.192, 3.64, 8.888], [0.783, 10.255, 6.221], [3.46, 0.611, 9.253], [5.888, 6.121, 8.788], [3.922, 6.315, 11.742], [10.328, 5.417, 8.166], [1.398, 2.364, 6.715], [1.23, 7.497, 6.14], [6.153, 5.061, 13.562], [8.439, 9.685, 11.499], [1.045, 3.868, 6.291], [2.606, 2.701, 10.334], [9.166, 0.664, 9.086], [3.33, 0.616, 7.646], [4.938, 7.411, 9.185], [2.624, 7.057, 12.356], [4.761, 0.127, 7.107], [1.5, 2.641, 17.623], [0.243, 8.333, 11.839], [5.347, 4.935, 7.766], [3.0, 0.518, 11.975], [4.253, 4.158, 8.675], [7.28, 9.863, 16.548], [7.31, 9.97, 7.322], [0.294, 5.916, 12.853], [9.251, 8.305, 11.126], [4.71, 5.647, 6.45], [8.706, 3.627, 10.407], [0.608, 2.029, 8.096], [0.932, 1.259, 5.586], [1.011, 0.634, 10.318], [3.703, 7.352, 8.128], [3.577, 4.934, 11.058], [5.804, 9.42, 7.391], [5.151, 2.822, 10.813], [7.765, 8.975, 15.271], [8.168, 1.87, 6.941], [10.467, 1.536, 9.493], [9.794, 10.191, 6.818], [0.972, 4.534, 15.956], [7.005, 9.508, 13.86], [1.166, 6.44, 10.244], [0.265, 6.257, 5.697], [1.03, 7.616, 7.77], [5.348, 8.243, 6.322], [2.071, 10.156, 7.24], [5.714, 8.797, 8.894], [7.937, 3.423, 7.314], [10.078, 2.785, 10.446], [8.584, 0.428, 7.565], [2.58, 1.064, 10.558], [3.899, 3.631, 10.167], [1.04, 6.85, 11.844], [6.418, 3.913, 7.137], [10.377, 4.962, 6.604], [2.784, 7.264, 5.712], [4.546, 7.424, 10.738], [8.685, 1.008, 13.473], [8.853, 5.137, 10.947], [4.847, 3.141, 16.812], [0.256, 6.779, 8.935], [6.235, 2.5, 11.952], [8.306, 7.22, 11.891], [2.973, 2.084, 7.016], [9.554, 7.776, 9.584], [0.846, 8.879, 5.37], [9.327, 8.987, 15.049], [8.918, 4.305, 6.359], [0.979, 2.94, 16.039], [3.609, 0.3, 24.566], [10.228, 7.297, 23.102], [6.095, 2.048, 22.802], [5.516, 3.154, 18.779], [6.092, 5.547, 22.81], [4.799, 7.481, 15.921], [3.997, 1.836, 18.808], [9.911, 3.719, 20.889], [4.329, 0.059, 15.937], [1.985, 7.485, 17.522], [0.843, 9.046, 22.81], [1.541, 2.31, 20.117], [0.841, 5.548, 22.816], [3.187, 8.933, 16.654], [10.176, 2.117, 15.655], [2.316, 2.048, 24.194], [6.582, 10.031, 18.459], [8.857, 3.796, 24.571], [8.818, 2.053, 22.607], [10.106, 0.416, 20.925], [7.639, 0.263, 20.147], [3.571, 2.055, 22.61], [6.568, 1.506, 18.071], [10.228, 3.798, 23.099], [3.318, 1.71, 20.644], [5.928, 5.484, 15.128], [0.477, 3.832, 19.163], [8.59, 2.056, 20.45], [6.093, 9.047, 22.807], [2.284, 8.82, 14.972], [4.434, 3.631, 20.834], [3.569, 9.046, 22.614], [3.606, 3.797, 24.569], [8.815, 5.546, 22.614], [2.314, 5.546, 24.199], [3.852, 8.994, 20.439], [7.669, 8.429, 19.206], [0.863, 7.149, 19.192], [2.314, 9.046, 24.198], [0.862, 0.612, 19.004], [8.857, 0.3, 24.561], [8.856, 7.297, 24.572], [7.563, 9.046, 24.195], [10.029, 7.414, 20.894], [10.231, 0.298, 23.094], [6.416, 3.796, 24.62], [3.566, 5.546, 22.612], [7.565, 2.048, 24.191], [3.606, 7.296, 24.567], [4.981, 0.298, 23.096], [6.418, 0.299, 24.62], [1.166, 3.796, 24.626], [3.768, 5.615, 20.387], [7.563, 5.546, 24.197], [9.754, 2.034, 18.8], [3.478, 1.603, 16.778], [1.168, 0.298, 24.62], [1.166, 7.299, 24.63], [6.415, 7.298, 24.623], [10.118, 5.633, 18.653], [2.134, 0.034, 17.472], [2.06, 5.112, 19.424], [4.978, 3.797, 23.095], [8.817, 9.044, 22.612], [4.973, 5.191, 18.831], [4.957, 7.25, 20.971], [0.843, 2.049, 22.807], [4.978, 7.295, 23.096], [7.202, 3.385, 19.902], [9.063, 9.186, 20.421], [2.345, 10.388, 20.234], [0.037, 9.171, 18.967], [0.075, 6.782, 15.21], [7.663, 5.305, 13.051], [6.328, 0.895, 12.287], [7.184, 7.437, 15.456], [0.606, 0.279, 13.885], [2.304, 2.273, 15.276], [5.94, 6.872, 15.544], [7.666, 2.894, 11.38], [4.788, 0.26, 21.024], [3.412, 5.251, 16.577], [8.343, 5.868, 11.981], [4.297, 9.449, 13.354], [4.709, 9.228, 18.603], [2.516, 7.438, 20.315], [7.779, 5.888, 20.214], [5.069, 6.057, 12.853], [7.68, 1.978, 15.74]]}, "structure_after_r2SCAN": {"cell_angstrom": [10.5, 10.5, 30.0], "elements": "Si Si O O Si O O Si O Si Si Si O O O O Si Si O O O O Si O O O O O Si O Si O O O O O Si O Si O Si O O O O O O O O O Si O Si Si Si Si O Si O O O O O Si Si O O O O O O Si O Hf O Hf O O O O O O O O O Hf O Hf Hf O O O O O O Hf Hf O Hf Hf O O O O O O Hf Hf O Hf Hf Hf O O Hf O Hf O O Hf O Hf O O Hf Hf O Hf O O O O O O Hf O O O O Hf O Hf O O Ba O O O Ba O B O O Ba B Ba O O Ba O Ba", "tags": "01100001000110100010110101011010010101101011100000010111000111101101010122212111112121121221121211112112222111212221222222221211222111221122111111111111111111111", "positions_angstrom": [[4.136, 7.156, 6.569], [7.928, 0.052, 12.676], [5.945, 3.418, 13.184], [8.192, 3.64, 8.888], [0.783, 10.255, 6.221], [3.46, 0.611, 9.253], [5.888, 6.121, 8.788], [3.978, 6.268, 11.767], [10.328, 5.417, 8.166], [1.398, 2.364, 6.715], [1.23, 7.497, 6.14], [6.271, 4.998, 13.46], [8.568, 9.733, 11.396], [1.045, 3.868, 6.291], [2.646, 2.686, 10.374], [9.166, 0.664, 9.086], [3.33, 0.616, 7.646], [4.938, 7.411, 9.185], [2.647, 6.974, 12.345], [4.761, 0.127, 7.107], [2.223, 2.756, 17.24], [0.354, 8.342, 11.75], [5.347, 4.935, 7.766], [3.058, 0.448, 11.941], [4.253, 4.158, 8.675], [7.803, 9.585, 16.462], [7.31, 9.97, 7.322], [0.25, 5.933, 12.777], [9.346, 8.336, 11.08], [4.71, 5.647, 6.45], [8.778, 3.673, 10.373], [0.608, 2.029, 8.096], [0.932, 1.259, 5.586], [1.019, 0.636, 10.329], [3.703, 7.352, 8.128], [3.697, 4.879, 11.083], [5.804, 9.42, 7.391], [5.223, 2.728, 10.733], [8.171, 8.815, 15.079], [8.168, 1.87, 6.941], [10.476, 1.531, 9.492], [9.794, 10.191, 6.818], [1.847, 4.439, 15.287], [7.311, 9.487, 13.797], [1.206, 6.412, 10.201], [0.265, 6.257, 5.697], [1.03, 7.616, 7.77], [5.348, 8.243, 6.322], [2.071, 10.156, 7.24], [5.714, 8.797, 8.894], [7.937, 3.423, 7.314], [10.137, 2.82, 10.402], [8.584, 0.428, 7.565], [2.596, 1.048, 10.561], [3.957, 3.586, 10.166], [1.075, 6.823, 11.794], [6.418, 3.913, 7.137], [10.377, 4.962, 6.604], [2.784, 7.264, 5.712], [4.579, 7.394, 10.751], [8.95, 1.016, 13.376], [8.955, 5.203, 10.829], [5.479, 2.796, 16.685], [0.256, 6.779, 8.935], [6.326, 2.47, 11.88], [8.383, 7.268, 11.84], [2.973, 2.084, 7.016], [9.587, 7.796, 9.54], [0.846, 8.879, 5.37], [9.72, 8.849, 14.791], [8.918, 4.305, 6.359], [1.671, 2.889, 15.635], [4.27, -0.215, 24.384], [10.89, 6.783, 22.92], [6.756, 1.534, 22.62], [6.122, 2.744, 18.66], [6.753, 5.032, 22.628], [5.213, 7.357, 15.82], [4.625, 1.408, 18.621], [10.575, 3.216, 20.706], [4.806, -0.196, 15.783], [2.553, 7.179, 17.408], [1.504, 8.531, 22.628], [2.214, 1.818, 19.81], [1.502, 5.034, 22.634], [3.673, 8.697, 16.511], [10.753, 2.191, 15.421], [2.977, 1.534, 24.012], [7.149, 9.651, 18.366], [9.518, 3.282, 24.389], [9.479, 1.538, 22.425], [10.741, -0.099, 20.769], [8.295, -0.189, 20.031], [4.232, 1.54, 22.428], [7.225, 1.135, 18.036], [10.889, 3.283, 22.917], [3.96, 1.204, 20.451], [6.25, 5.355, 15.049], [1.13, 3.373, 18.946], [9.227, 1.621, 20.266], [6.754, 8.532, 22.625], [2.684, 8.629, 14.88], [5.071, 3.134, 20.657], [4.23, 8.531, 22.432], [4.268, 3.283, 24.387], [9.476, 5.032, 22.432], [2.976, 5.032, 24.017], [4.495, 8.496, 20.268], [8.22, 7.996, 19.052], [1.487, 6.656, 19.062], [2.975, 8.532, 24.016], [1.419, 0.054, 18.957], [9.518, -0.214, 24.379], [9.517, 6.783, 24.39], [8.225, 8.531, 24.013], [10.647, 6.906, 20.715], [10.893, -0.217, 22.912], [7.077, 3.282, 24.438], [4.227, 5.032, 22.43], [8.226, 1.534, 24.009], [4.267, 6.782, 24.385], [5.642, -0.216, 22.914], [7.079, -0.215, 24.438], [1.827, 3.281, 24.444], [4.392, 5.153, 20.264], [8.224, 5.032, 24.015], [10.426, 1.552, 18.599], [3.99, 1.374, 16.589], [1.83, -0.216, 24.438], [1.827, 6.785, 24.448], [7.076, 6.784, 24.441], [10.765, 5.161, 18.393], [2.641, -0.168, 17.354], [2.654, 4.691, 19.329], [5.639, 3.283, 22.913], [9.479, 8.529, 22.43], [5.622, 4.791, 18.738], [5.614, 6.767, 20.803], [1.505, 1.535, 22.625], [5.639, 6.781, 22.914], [7.844, 2.968, 19.798], [9.639, 8.691, 20.262], [2.978, 9.885, 20.107], [0.598, 8.65, 18.811], [0.647, 6.685, 15.171], [7.724, 5.283, 12.872], [6.511, 0.882, 12.256], [7.568, 7.283, 15.212], [0.92, 0.158, 13.733], [2.873, 1.934, 14.986], [6.33, 6.75, 15.392], [7.746, 2.94, 11.347], [5.452, -0.234, 20.825], [4.002, 5.005, 16.543], [8.451, 5.912, 11.887], [4.588, 9.431, 13.217], [5.277, 8.823, 18.431], [3.156, 6.962, 20.179], [8.379, 5.44, 20.036], [5.124, 6.026, 12.892], [8.293, 1.802, 15.756]]}, "run_times": ["melt and quench of 2 cells with the learned potential PET-MAD, 64 runs (161 atoms): 2,412 to 5,776 s each on 4 vCPUs (AMD EPYC, Intel Xeon).", "r²SCAN relaxation, 127 runs (161 atoms): 145 to 1,361 s each on 16 vCPUs (AMD EPYC, Intel Xeon).", "HSE06 single point, 4 runs (161 atoms): 415 to 1,049 s each on 16 vCPUs (AMD EPYC, Intel Xeon)."]}